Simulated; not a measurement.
{"formula": "FeRh2Pt9", "space_group": "P4/mmm", "property": "band gap", "method": {"name": "HSE06, without phonons or spin–orbit coupling", "program": "dft", "known_error": "In our tests HSE06 closed several narrow gaps, of up to 0.3 eV, and an optical one of 0.75 eV. A zero can also be false where the real crystal has a lower symmetry."}, "notes": ["The remaining notes are on the crystal's structure and ground state.", "r²SCAN puts the magnetic metals Cr, Fe and Co too low in energy beside many of their compounds, so one that has been made can seem unstable, most of all where that element is among its competing phases.", "r²SCAN can give a metal moments that are too large, or that the real one lacks, and can choose the wrong order."], "caution": "Some of these results are doubtful; see the notes after them.", "values": {"band_gap_eV": 0.0}, "structure": {"cell": {"a": 3.899, "c": 11.712}, "sites": [["Fe", "1a", 0, 0, 0], ["Rh", "2g", 0, 0, 0.3376], ["Pt", "1c", 0.5, 0.5, 0], ["Pt", "2e", 0, 0.5, 0.5], ["Pt", "2h", 0.5, 0.5, 0.3291], ["Pt", "4i", 0, 0.5, 0.1623]], "relaxed_in": "r²SCAN", "starting_structure": "a calculated one from the Alexandria database"}, "ground_state": {"method": "r²SCAN", "program": "dft", "energy_above_hull_meV_per_atom": 20, "band_gap_eV": 0.0, "band_gap_with_spin_orbit_eV": 0.0, "magnetic_order": "antiferromagnetic", "kind_of_order_is_decided_in_this_method": false}, "notes_on_the_results": {"notes": ["HSE06's result is from a start with a U on the d or f orbitals (but none in the result), which ends 11 meV per atom below the usual start, with no atom moved.", "The moments change markedly in HSE06: one on Rh is 1.28 μB, against 0.24 μB in r²SCAN.", "In a metal a hybrid usually overstates the moments of d electrons, so the larger moment needn't be the right one.", "The remaining notes are on the crystal's structure and ground state.", "The magnetic order is undecided, since the lowest states are too close to rank with confidence."]}, "run_times": {"this_property": ["HSE06 single point with band energies, 2 runs (24 atoms, 50 k-points, bands at 11 k-points, spin-polarised): 86 s to 1.9 min each on 32 vCPUs (AMD EPYC).", "HSE06 single point (24 atoms, 50 k-points, spin-polarised): 3.3 min on 16 vCPUs (AMD EPYC).", "Together these used 2.7 vCPU-hours."]}}